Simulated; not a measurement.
{"formula": "Pd2CuGa", "space_group": "Fm-3m", "property": "orbital make-up of the electronic states", "method": {"name": "r²SCAN, with Löwdin's projections of the states", "program": "our DFT code", "known_error": "In our tests on 61 crystals, our DFT code and VASP agreed within 0.05 eV on a centre and 1 point on a share nine times in ten, but another choice of orbitals often changes a share by 10 to 60% of itself, and typically moves a centre by 0.1 eV, or by 0.3 for an early metal's d and 0.7 for a metal's p."}, "notes": ["Our DFT code projects the states on free atoms' orbitals, made orthogonal by Löwdin's method, and our own script averages over energy, so counts and shares are approximate.", "A shell's centre is the mean energy of the middle 80% of its filled states, over all its element's atoms, and its marks are the means around their 10% and 90% points. Its count includes its share of the bonds, so a formally empty shell has one too.", "Energies are from the Fermi level, and states are counted down to −12 eV, or −17 for Ga 4s and Ga 4p. A shell may have gaps between its marks, so its centre is a mean and needn't be a level. Weight in a distant band can pull a mark far out, and the centre too.", "Densities of states are of both spins, and are converged to about 5%, except beside narrow peaks and in dips. Those at the Fermi level are averaged over about 0.1 eV, so beside a steep edge they take in its tail.", "The rest of the states lies in shells that aren't named, such as most elements' outer s, or in no orbital, as between the atoms. Most metals' empty p shells aren't projected on, so their neighbours' counts and shares take in part of that weight."], "caution": "The crystal's structure or ground state is in some doubt; see the notes after the results.", "values": {"filled_shells": {"Pd 4d": {"electrons_per_atom": 9.4, "centre_eV": -3.51, "lower_mark_eV": -5.4, "upper_mark_eV": -1.6}, "Cu 3d": {"electrons_per_atom": 9.8, "centre_eV": -2.6, "lower_mark_eV": -4.4, "upper_mark_eV": -1.6}, "Ga 4s": {"electrons_per_atom": 1.2, "centre_eV": -7.38, "lower_mark_eV": -9.1, "upper_mark_eV": -2.2}, "Ga 4p": {"electrons_per_atom": 2.3, "centre_eV": -4.06, "lower_mark_eV": -6.4, "upper_mark_eV": -0.6}}, "states_at_the_fermi_level_per_eV_per_atom": 0.4, "mean_states_per_eV_per_atom_in_ranges_from_the_fermi_level": {"−1.5 to 0 eV": 0.41, "−0.3 to 0 eV": 0.45, "0 to 0.3 eV": 0.37, "0 to 1.5 eV": 0.31}, "shares_at_the_fermi_level_percent": {"Pd 4d": 40, "Ga 4p": 32, "Cu 3d": 7, "Ga 4s": 4, "the rest": 17}, "states_at_the_fermi_level_per_eV_per_atom_of_its_element": {"Pd 4d": 0.32, "Cu 3d": 0.11, "Ga 4s": 0.065, "Ga 4p": 0.52}}, "structure": {"cell": {"a": 6.029}, "sites": [["Pd", "8c", 0.25, 0.25, 0.25], ["Cu", "4a", 0, 0, 0], ["Ga", "4b", 0.5, 0.5, 0.5]], "relaxed_in": "r²SCAN", "starting_structure": "a calculated one from the Alexandria database"}, "ground_state": {"method": "r²SCAN", "program": "our DFT code", "energy_above_hull_meV_per_atom": 16, "magnetic_order": "none"}, "notes_on_the_results": {"notes": ["Within 1.5 eV of the Fermi level the density of states, per eV and atom and averaged over about 0.1 eV, is highest (2.15) at the lower end of that range. Within 1.5 eV of the Fermi level it is lowest (0.18) at −0.65 eV.", "The remaining notes are on the crystal's structure and ground state.", "The crystal lies 16 meV per atom above another structure of this formula, one from OQMD in space group I4/mmm."]}, "run_times": {"this_property": ["Our DFT code, r²SCAN single point with density of states (4 atoms, 10×10×10 k-mesh, 19×19×19 k-mesh for the density of states): 15 s on 4 vCPUs (Intel Xeon)."]}}